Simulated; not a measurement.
{"formula": "HfCrP", "space_group": "Pnma", "property": "Bader charges", "method": {"name": "r²SCAN, with Bader's analysis of the density", "program": "our DFT code", "known_error": "In our tests on over 100 crystals, our DFT code's and VASP's mean charges of an element differed by 0.01 e in the median, and by about 0.3 e at most, in perchlorates, where our DFT code's match a calculation with all the electrons."}, "notes": ["A Bader charge is not an oxidation state: in a salt it's usually smaller, and in an alloy it also counts how the atoms share the space.", "Our own script averages the atoms' charges, and gives any maximum of the density on a bond between two like atoms of a non-metal or metalloid to those atoms.", "Electrons between the atoms, as in an electride, count as an atom's unless the density has a maximum there.", "The values leave out spin–orbit coupling.", "The remaining notes are on the crystal's structure and ground state.", "r²SCAN puts the magnetic metals Cr, Fe and Co too low in energy beside many of their compounds, so one that has been made can seem unstable, most of all where that element is among its competing phases.", "r²SCAN can give a metal moments that are too large, or that the real one lacks, and can choose the wrong order."], "values": {"mean_charges_e": {"Hf": 1.44, "Cr": 0.41, "P": -1.85}, "mean_basin_volumes_Å3": {"Hf": 13.8, "Cr": 11.9, "P": 18.8}}, "structure": {"cell": {"a": 6.36, "b": 3.693, "c": 7.58}, "sites": [["Hf", "4c", 0.0289, 0.25, 0.173], ["Cr", "4c", 0.1379, 0.25, 0.5568], ["P", "4c", 0.2665, 0.25, 0.865]], "relaxed_in": "r²SCAN", "starting_structure": "a calculated one from the Materials Cloud three-dimensional crystals database, as copied in the data set Massive Atomic Diversity"}, "ground_state": {"method": "r²SCAN", "program": "our DFT code", "energy_above_hull_meV_per_atom": 11, "magnetic_order": "antiferromagnetic"}, "run_times": {"this_property": ["Our DFT code, r²SCAN single point with Bader charges (12 atoms, 480 k-points, spin-polarised): 74 s on 16 vCPUs (AMD EPYC)."]}}